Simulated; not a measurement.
{"formula": "Ba2Bi2O5", "space_group": "P2_1/c", "property": "band gap under pressure", "method": {"name": "r²SCAN, from cells of slightly less and more volume with the shape and atoms relaxed, at 0 K", "program": "dft", "known_error": "In our tests of r²SCAN on nine mostly stiff crystals without moments, the gap's dE/d ln V was on average 1.0 eV from the measured one and its dE/dP 7 meV per GPa, though a soft crystal's error per GPa can be many times that."}, "notes": ["The slopes leave out spin–orbit coupling, which can change them.", "The remaining notes are on the crystal's structure and ground state.", "With spin–orbit coupling a gap in r²SCAN is usually too narrow, so it needn't be nearer the real one than the gap without."], "caution": "Some of these results are doubtful; see the notes after them.", "values": {"gap_slope_with_pressure_meV_per_GPa": null, "gap_slope_with_log_volume_eV": null, "least_direct_gap_slope_with_log_volume_eV": null, "hydrostatic_bulk_modulus_GPa": 43.5}, "structure": {"cell": {"a": 7.415, "b": 7.545, "c": 6.166, "beta": 100.36}, "sites": [["Ba", "4e", 0.3662, 0.0758, 0.2245], ["Bi", "4e", 0.1295, 0.6199, 0.2298], ["O", "2a", 0, 0, 0], ["O", "4e", 0.3091, 0.7316, 0.961], ["O", "4e", 0.3139, 0.0875, 0.7569]], "relaxed_in": "r²SCAN", "starting_structure": "a calculated one from the Materials Project"}, "ground_state": {"method": "r²SCAN", "program": "dft", "energy_above_hull_meV_per_atom": 0, "band_gap_eV": 2.33, "band_gap_with_spin_orbit_eV": 2.21, "magnetic_order": "none"}, "notes_on_the_results": {"notes": ["With 2% less and more volume (steps of 0.02 in ln V), and the shape and atoms relaxed, the pressure changes by +0.93 and −0.81 GPa, which is a bulk modulus of 43.5 GPa. Each 1% of volume changes a by 0.39%, b by −0.02% and c by 0.64%, and the angles too.", "The r²SCAN gap changes by −67 meV when squeezed and by +79 meV when stretched. Those make no single slope. The squeezed side alone gives a dE/d ln V of 3.36 eV and the stretched side 3.93, and neither counts as a result.", "The least direct gap changes by −25 meV when squeezed and by +36 meV when stretched. Those make no single slope. The squeezed side alone gives a dE/d ln V of 1.25 eV and the stretched side 1.78, and neither counts as a result.", "The remaining notes are on the crystal's structure and ground state.", "Without spin–orbit coupling, a wide gap in r²SCAN of an oxide of Bi is typically within about 10% of the measured edge of absorption."]}, "run_times": {"this_property": ["r²SCAN relaxation in a fixed cell, 9 runs (18 atoms, 120 k-points): from 24 s (3 steps) to 54 s (10 steps) on 16 vCPUs, summing to 6.0 min.", "r²SCAN single point with band energies, 3 runs (18 atoms, 36 k-points, bands at 50 k-points): 6 to 18 s each on 16 vCPUs, summing to 32 s.", "Together these used 1.7 vCPU-hours."]}}